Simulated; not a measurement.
{"formula": "La3Sn2Ge2", "space_group": "Immm", "property": "Bader charges", "method": {"name": "r²SCAN, with Bader's analysis of the density", "program": "our DFT code", "known_error": "In our tests on over 100 crystals, our DFT code's and VASP's mean charges of an element differed by 0.01 e in the median, and by about 0.3 e at most, in perchlorates, where our DFT code's match a calculation with all the electrons."}, "notes": ["Sites are numbered by element in the order of the structure's list, and are given only where an element's atoms differ by 0.05 e or more.", "A Bader charge is not an oxidation state: in a salt it's usually smaller, and in an alloy it also counts how the atoms share the space.", "Our own script averages the atoms' charges, and gives any maximum of the density on a bond between two like atoms of a non-metal or metalloid to those atoms.", "Electrons between the atoms, as in an electride, count as an atom's unless the density has a maximum there.", "The values leave out spin–orbit coupling."], "structure": {"cell": {"a": 4.414, "b": 4.676, "c": 19.414}, "sites": [["La", "2a", 0, 0, 0], ["La", "4j", 0.5, 0, 0.1769], ["Sn", "4j", 0.5, 0, 0.3482], ["Ge", "4i", 0, 0, 0.4369]], "relaxed_in": "r²SCAN", "starting_structure": "a calculated one from the Alexandria database"}, "values": {"mean_charges_e": {"La": 1.34, "Sn": -1.02, "Ge": -0.99}, "charges_of_unlike_sites_e": {"La1": 1.45, "La2": 1.28}, "mean_basin_volumes_Å3": {"La": 25.7, "Sn": 34.9, "Ge": 26.7}}, "ground_state": {"method": "r²SCAN", "program": "our DFT code", "energy_above_hull_meV_per_atom": 78, "magnetic_order": "none"}, "run_times": {"this_property": ["Our DFT code, r²SCAN single point with Bader charges (7 atoms, 512 k-points): 35 s on 4 vCPUs (Intel Xeon)."]}}